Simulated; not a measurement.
{"formula": "MnNiSi", "space_group": "P-62m", "property": "magnetocrystalline anisotropy and orbital moments", "method": {"name": "r²SCAN with spin–orbit coupling, in the projected form, by second variation, summed by tetrahedra, without the spins' canting", "program": "dft", "known_error": "On 20 ferromagnetic metals in our tests, given their measured structures and orders, it had the measured easy direction for 16 and the anisotropy constant within a factor of two for 10, but another order can reverse its sign. r²SCAN has no unique form for spins that can tilt. On 60 random magnets with small cells, in the DFT code but with smearing, older PAW data and coarser k-meshes, the spin–orbit part in its multicollinear form, which we trust less, differed from the projected form's by a median of 21%, and had the other sign for 6."}, "notes": ["These values belong to the calculated collinear order, which may well not be the real one, and another order would have others.", "The anisotropy is for 0 K, and includes the dipolar energy. We haven't tested the orbital moments against measurements.", "An element's sites are numbered as they come in the structure.", "The remaining notes are on the crystal's structure and ground state.", "r²SCAN can give a metal moments that are too large, or that the real one lacks, and can choose the wrong order.", "r²SCAN's large moments on Mn made several metals' volumes over 5% too large in our tests."], "caution": "The crystal's structure or ground state is in some doubt; see the notes after the results.", "structure": {"cell": {"a": 5.945, "c": 3.547}, "sites": [["Mn", "3f", 0.419, 0, 0], ["Ni", "3g", 0.7504, 0, 0.5], ["Si", "1a", 0, 0, 0], ["Si", "2d", "1/3", "2/3", 0.5]], "relaxed_in": "r²SCAN", "starting_structure": "a calculated one from the Open Quantum Materials Database"}, "values": {"anisotropy_constant_MJ_per_m3": -0.13, "anisotropy_energy_meV_per_magnetic_atom": -0.029, "easy_plane_at_right_angles_to": "c", "direction_is_clear_of_the_k_point_error": true, "field_that_turns_it_out_of_the_plane_T": 0.31, "spin_magnetisation_T": 1.05, "orbital_moments_μB": {"spins along c": {"Mn": 0.017, "Ni": 0.008}, "spins along a": {"Mn": 0.013, "Ni": 0.008}}}, "measured": ["Measured on MnNiSi (Pnma): net moment 0.873 μB/atom.", "Measured on MnNiSi (Pnma): saturation moment per atom 0.8733 μB (saturation magnetization)."], "ground_state": {"method": "r²SCAN", "program": "dft", "energy_above_hull_meV_per_atom": 6, "magnetic_order": "ferromagnetic", "kind_of_order_is_decided_in_this_method": false}, "notes_on_the_results": {"notes": ["Spin–orbit coupling is added to the collinear state by second variation. In r²SCAN the spin moments within atomic spheres are Mn 3.30, Ni 0.12, Si1 −0.06, Si2 −0.12 μB.", "The spins lie in the plane at right angles to c. Along c they cost 0.0291 meV per magnetic atom more, so K = −0.129 MJ/m³, to within about 0.019 from the k-points and how they are summed.", "In meV per magnetic atom, the energy along a less that along c is made of −0.0046 from spin–orbit coupling in second variation with smearing, −0.0054 from removing the smearing and −0.0191 from the dipolar fields between the atoms (without a sample's shape). Half the change in each element's spin–orbit energy is Mn −0.0064, Ni −0.0023, Si +0.0047. That splits what two elements cause together equally between them, and would add up to the first part if second order were exact. The shares leave out what removing the smearing adds, so they are at best a rough guide to which element causes the anisotropy.", "Orbital moments are means over a site's atoms, projected on orthogonalised (Löwdin) atomic orbitals, in second variation, and positive where parallel to the atom's spin.", "As a magnet it has no easy axis, and so no magnetic hardness.", "The dipolar part is summed over the spin density of the run without spin–orbit coupling. It leaves out each atom's field on itself, taking an atom to be all the points that lie nearest to it. With touching spheres as the atoms, it would be −0.0187 meV per magnetic atom, in place of −0.0191.", "In its projected form, r²SCAN sees the spin density only along the direction that is being tested, so a tilt of the spins away from that direction has no exchange field. Symmetry lets the spins cant when they lie along some of these directions. The projected form leaves out the energy of that canting, which can exceed the whole anisotropy, and reverse its sign.", "The finest k-mesh has 4,312 points. The directions' energies are summed on it by tetrahedra, which have no smearing but converge more slowly with the k-mesh. The density, the spin and orbital moments and the elements' shares have a Gaussian smearing of 0.1 eV. The PAW data and the cutoff, of 528 eV, are the defaults of the DFT code.", "The remaining notes are on the crystal's structure and ground state.", "The crystal lies 6 meV per atom above another structure of this formula, one from the Materials Project in space group Pnma.", "The magnetic order is undecided, since the lowest states are too close to rank with confidence."]}, "run_times": {"this_property": ["r²SCAN single point (9 atoms, 539 k-points, spin-polarised): 39 s on 4 vCPUs (Intel Xeon).", "NumPy and SciPy, dipolar sum over the spin density: 7 s on 4 vCPUs (Intel Xeon).", "r²SCAN single point with force-theorem magnetic anisotropy, continued from the converged state (9 atoms, 539 k-points, 4,312-point k-mesh for the non-self-consistent bands, spin-polarised): 5.9 min on 4 vCPUs (Intel Xeon).", "Together these used 27 vCPU-minutes."]}}